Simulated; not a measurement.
{"material": "amorphous Ga₀.₈Mg₀.₂O₁.₀₂N₀.₂₅ on 4H-SiC", "family": "amorphous insulators on GaN and silicon carbide", "design": {"channel": "4H-SiC", "host": "Ga", "guest": "Mg", "share": 0.2, "nitrogen": 0.2}, "what": "one periodic stack of amorphous Ga₀.₈Mg₀.₂O₁.₀₂N₀.₂₅ and 4H-SiC(0001), with two interfaces", "formula": "Ga44Mg11C120H24N16O65Si120", "method": "Quenched from the melt with the learned potential PET-MAD, and partly relaxed in r²SCAN with the channel's inner planes held. The barriers use this stack's line-up, HSE06 edges for the channel, and dielectric-dependent PBE0 edges for the vibrating glass. The channel is two mirrored halves, whose backs are capped with hydrogen and face each other across a gap.", "check_against_measurements": {"summary": "Barriers for holes were compared with 18 photoemission values from three groups, mostly of simple oxides on GaN. A change of insulator within one group's values was 0.63 eV off, against 1.03 eV for predicting no change, but among the metal oxides alone it was hardly better than predicting no change. Barriers for electrons failed the same check (1.6 eV off, no better than no change), and oxynitrides, the interface's own dipole and the other properties are unchecked.", "properties": {"barrier for holes": {"bar": "missed, with an error in a change of 0.63 eV, where 0.5 was allowed and predicting no change gives 1.03", "least_change_taken_as_resolved": "0.65 eV"}}, "failed": {"barrier for electrons": "an error in a change of 1.63 eV, against a bar of 0.50 and 1.60 for predicting no change"}}, "known_limit": "Against 12 measured cases on GaN and SiC, ten of this method's conduction edges were within about 0.8 eV, as often high as low. MgO's was about 3 eV too low, and that of an oxide of Al and Ti 1.5 eV too high. So a change in the barrier for electrons between insulators was no better than predicting none.", "caveats": ["By our own rule, a cell is partly crystallised if its cations' strongest Bragg peak is over half a perfect crystal's. Glassy ones have 0.15 to 0.4 of it, and some lie between.", "The hybrid's gaps of these glasses can miss those of real films by about 2 eV either way. Silica's is 9.9 eV against a measured 8.9 (Afanas'ev and Stesmans, 2000), and MgO's barriers on GaN are 2.3 eV for holes and 0.1 for electrons, against a measured 1.2 and 2.8 (Supardan and colleagues, 2019)."], "quench_ps": 14.1, "partly_crystallised": false, "strongest_bragg_peak_of_the_cations": 0.27, "barriers_ev": {"electrons": -1.139, "holes": 1.983}, "r2scan_gap_at_one_k_point_ev": 1.623, "largest_force_left_ev_angstrom": 0.033, "structure_from_learned_potential": {"lattice_angstrom": [[9.228, 5.328, 0.0], [-9.228, 5.328, 0.0], [0.0, 0.0, 45.604]], "sites_fractional": [["Si", 0.0025, 0.502, 0.6006], ["Si", 0.1726, 0.8353, 0.6], ["Si", 0.0001, 0.9968, 0.6012], ["Si", 0.1667, 0.3329, 0.6009], ["Si", 0.3354, 0.6661, 0.5999], ["Si", 0.3366, 0.1695, 0.6015], ["Si", 0.5035, 0.5014, 0.601], ["Si", 0.6647, 0.8321, 0.6024], ["Si", 0.5021, 1.0, 0.6014], ["Si", 0.6714, 0.3336, 0.6027], ["Si", 0.8392, 0.6688, 0.6014], ["Si", 0.8351, 0.1647, 0.6006], ["C", 0.1687, 0.6663, 0.5866], ["C", 0.3379, 0.0036, 0.5874], ["C", 0.1671, 0.1655, 0.5878], ["C", 0.3351, 0.4991, 0.5869], ["C", 0.5007, 0.8337, 0.5872], ["C", 0.5044, 0.3344, 0.5877], ["C", 0.6712, 0.6687, 0.5882], ["C", 0.8336, 0.9976, 0.5876], ["C", 0.6686, 0.1664, 0.5877], ["C", 0.8353, 0.501, 0.5879], ["C", 0.0032, 0.8334, 0.5871], ["C", 0.0003, 0.3337, 0.5873], ["Si", 0.1669, 0.6664, 0.5455], ["Si", 0.3345, 0.001, 0.5459], ["Si", 0.1667, 0.1664, 0.5461], ["Si", 0.3336, 0.4996, 0.5457], ["Si", 0.5002, 0.8335, 0.5458], ["Si", 0.5009, 0.3334, 0.5462], ["Si", 0.6676, 0.6671, 0.5462], ["Si", 0.8331, 0.9994, 0.546], ["Si", 0.6667, 0.1666, 0.5461], ["Si", 0.8332, 0.5, 0.546], ["Si", 0.0002, 0.8333, 0.5457], ["Si", 0.9999, 0.3334, 0.5458], ["C", 0.1667, 0.5, 0.532], ["C", 0.3333, 0.8333, 0.532], ["C", 0.1667, 1.0, 0.532], ["C", 0.3333, 0.3333, 0.532], ["C", 0.5, 0.6667, 0.532], ["C", 0.5, 0.1667, 0.532], ["C", 0.6667, 0.5, 0.532], ["C", 0.8333, 0.8333, 0.532], ["C", 0.6667, 1.0, 0.532], ["C", 0.8333, 0.3333, 0.532], ["C", 0.0, 0.6667, 0.532], ["C", 0.0, 0.1667, 0.532], ["Si", 0.1667, 0.5, 0.4905], ["Si", 0.3333, 0.8333, 0.4905], ["Si", 0.1667, 1.0, 0.4905], ["Si", 0.3333, 0.3333, 0.4905], ["Si", 0.5, 0.6667, 0.4905], ["Si", 0.5, 0.1667, 0.4905], ["Si", 0.6667, 0.5, 0.4905], ["Si", 0.8333, 0.8333, 0.4905], ["Si", 0.6667, 1.0, 0.4905], ["Si", 0.8333, 0.3333, 0.4905], ["Si", 0.0, 0.6667, 0.4905], ["Si", 0.0, 0.1667, 0.4905], ["C", 0.1667, 0.6667, 0.4767], ["C", 0.3333, 0.0, 0.4767], ["C", 0.1667, 0.1667, 0.4767], ["C", 0.3333, 0.5, 0.4767], ["C", 0.5, 0.8333, 0.4767], ["C", 0.5, 0.3333, 0.4767], ["C", 0.6667, 0.6667, 0.4767], ["C", 0.8333, 0.0, 0.4767], ["C", 0.6667, 0.1667, 0.4767], ["C", 0.8333, 0.5, 0.4767], ["C", 0.0, 0.8333, 0.4767], ["C", 0.0, 0.3333, 0.4767], ["Si", 0.1667, 0.6667, 0.4353], ["Si", 0.3333, 0.0, 0.4353], ["Si", 0.1667, 0.1667, 0.4353], ["Si", 0.3333, 0.5, 0.4353], ["Si", 0.5, 0.8333, 0.4353], ["Si", 0.5, 0.3333, 0.4353], ["Si", 0.6667, 0.6667, 0.4353], ["Si", 0.8333, 0.0, 0.4353], ["Si", 0.6667, 0.1667, 0.4353], ["Si", 0.8333, 0.5, 0.4353], ["Si", 0.0, 0.8333, 0.4353], ["Si", 0.0, 0.3333, 0.4353], ["C", 1.0, 0.5, 0.4216], ["C", 0.1667, 0.8333, 0.4216], ["C", 0.0, 0.0, 0.4216], ["C", 0.1667, 0.3333, 0.4216], ["C", 0.3333, 0.6667, 0.4216], ["C", 0.3333, 0.1667, 0.4216], ["C", 0.5, 0.5, 0.4216], ["C", 0.6667, 0.8333, 0.4216], ["C", 0.5, 1.0, 0.4216], ["C", 0.6667, 0.3333, 0.4216], ["C", 0.8333, 0.6667, 0.4216], ["C", 0.8333, 0.1667, 0.4216], ["Si", 1.0, 0.5, 0.3801], ["Si", 0.1667, 0.8333, 0.3801], ["Si", 0.0, 0.0, 0.3801], ["Si", 0.1667, 0.3333, 0.3801], ["Si", 0.3333, 0.6667, 0.3801], ["Si", 0.3333, 0.1667, 0.3801], ["Si", 0.5, 0.5, 0.3801], ["Si", 0.6667, 0.8333, 0.3801], ["Si", 0.5, 1.0, 0.3801], ["Si", 0.6667, 0.3333, 0.3801], ["Si", 0.8333, 0.6667, 0.3801], ["Si", 0.8333, 0.1667, 0.3801], ["C", 0.1667, 0.6667, 0.3662], ["C", 0.3333, 0.0, 0.3662], ["C", 0.1667, 0.1667, 0.3662], ["C", 0.3333, 0.5, 0.3662], ["C", 0.5, 0.8333, 0.3662], ["C", 0.5, 0.3333, 0.3662], ["C", 0.6667, 0.6667, 0.3662], ["C", 0.8333, 0.0, 0.3662], ["C", 0.6667, 0.1667, 0.3662], ["C", 0.8333, 0.5, 0.3662], ["C", 0.0, 0.8333, 0.3662], ["C", 0.0, 0.3333, 0.3662], ["H", 0.1667, 0.6667, 0.3428], ["H", 0.3333, 0.0, 0.3428], ["H", 0.1667, 0.1667, 0.3428], ["H", 0.3333, 0.5, 0.3428], ["H", 0.5, 0.8333, 0.3428], ["H", 0.5, 0.3333, 0.3428], ["H", 0.6667, 0.6667, 0.3428], ["H", 0.8333, 0.0, 0.3428], ["H", 0.6667, 0.1667, 0.3428], ["H", 0.8333, 0.5, 0.3428], ["H", 0.0, 0.8333, 0.3428], ["H", 0.0, 0.3333, 0.3428], ["Si", 0.9962, 0.4968, 0.9992], ["Si", 0.1689, 0.8342, 0.9988], ["Si", 0.9978, 0.9973, 0.9997], ["Si", 0.1684, 0.3378, 0.9977], ["Si", 0.3277, 0.6647, 0.998], ["Si", 0.3359, 0.1651, 0.9998], ["Si", 0.5011, 0.5, 0.9991], ["Si", 0.6633, 0.8302, 0.9995], ["Si", 0.5017, 0.9987, 0.0004], ["Si", 0.6665, 0.3316, 0.9999], ["Si", 0.8314, 0.6661, 0.0], ["Si", 0.834, 0.1671, 0.0021], ["C", 0.1637, 0.6657, 0.0131], ["C", 0.3347, 0.9991, 0.0135], ["C", 0.1669, 0.1666, 0.0122], ["C", 0.3347, 0.5016, 0.0127], ["C", 0.4966, 0.8306, 0.0131], ["C", 0.4999, 0.3329, 0.0133], ["C", 0.665, 0.6655, 0.0138], ["C", 0.832, 0.9973, 0.0136], ["C", 0.6655, 0.1656, 0.0145], ["C", 0.8309, 0.4985, 0.0135], ["C", 0.0011, 0.8332, 0.0135], ["C", 0.0017, 0.334, 0.0142], ["Si", 0.1661, 0.6665, 0.0546], ["Si", 0.3333, 0.9996, 0.0551], ["Si", 0.1666, 0.1669, 0.0544], ["Si", 0.3335, 0.5005, 0.0544], ["Si", 0.4989, 0.8324, 0.0548], ["Si", 0.5, 0.3336, 0.055], ["Si", 0.666, 0.6663, 0.0551], ["Si", 0.8332, 0.9991, 0.0552], ["Si", 0.6662, 0.1666, 0.0556], ["Si", 0.833, 0.4997, 0.055], ["Si", 0.0005, 0.8333, 0.0549], ["Si", 0.0011, 0.334, 0.0551], ["C", 0.1667, 0.5, 0.0689], ["C", 0.3333, 0.8333, 0.0689], ["C", 0.1667, 1.0, 0.0689], ["C", 0.3333, 0.3333, 0.0689], ["C", 0.5, 0.6667, 0.0689], ["C", 0.5, 0.1667, 0.0689], ["C", 0.6667, 0.5, 0.0689], ["C", 0.8333, 0.8333, 0.0689], ["C", 0.6667, 1.0, 0.0689], ["C", 0.8333, 0.3333, 0.0689], ["C", 0.0, 0.6667, 0.0689], ["C", 0.0, 0.1667, 0.0689], ["Si", 0.1667, 0.5, 0.1104], ["Si", 0.3333, 0.8333, 0.1104], ["Si", 0.1667, 1.0, 0.1104], ["Si", 0.3333, 0.3333, 0.1104], ["Si", 0.5, 0.6667, 0.1104], ["Si", 0.5, 0.1667, 0.1104], ["Si", 0.6667, 0.5, 0.1104], ["Si", 0.8333, 0.8333, 0.1104], ["Si", 0.6667, 1.0, 0.1104], ["Si", 0.8333, 0.3333, 0.1104], ["Si", 0.0, 0.6667, 0.1104], ["Si", 0.0, 0.1667, 0.1104], ["C", 0.1667, 0.6667, 0.1243], ["C", 0.3333, 0.0, 0.1243], ["C", 0.1667, 0.1667, 0.1243], ["C", 0.3333, 0.5, 0.1243], ["C", 0.5, 0.8333, 0.1243], ["C", 0.5, 0.3333, 0.1243], ["C", 0.6667, 0.6667, 0.1243], ["C", 0.8333, 0.0, 0.1243], ["C", 0.6667, 0.1667, 0.1243], ["C", 0.8333, 0.5, 0.1243], ["C", 0.0, 0.8333, 0.1243], ["C", 0.0, 0.3333, 0.1243], ["Si", 0.1667, 0.6667, 0.1656], ["Si", 0.3333, 0.0, 0.1656], ["Si", 0.1667, 0.1667, 0.1656], ["Si", 0.3333, 0.5, 0.1656], ["Si", 0.5, 0.8333, 0.1656], ["Si", 0.5, 0.3333, 0.1656], ["Si", 0.6667, 0.6667, 0.1656], ["Si", 0.8333, 0.0, 0.1656], ["Si", 0.6667, 0.1667, 0.1656], ["Si", 0.8333, 0.5, 0.1656], ["Si", 0.0, 0.8333, 0.1656], ["Si", 0.0, 0.3333, 0.1656], ["C", 1.0, 0.5, 0.1793], ["C", 0.1667, 0.8333, 0.1793], ["C", 0.0, 0.0, 0.1793], ["C", 0.1667, 0.3333, 0.1793], ["C", 0.3333, 0.6667, 0.1793], ["C", 0.3333, 0.1667, 0.1793], ["C", 0.5, 0.5, 0.1793], ["C", 0.6667, 0.8333, 0.1793], ["C", 0.5, 1.0, 0.1793], ["C", 0.6667, 0.3333, 0.1793], ["C", 0.8333, 0.6667, 0.1793], ["C", 0.8333, 0.1667, 0.1793], ["Si", 1.0, 0.5, 0.2208], ["Si", 0.1667, 0.8333, 0.2208], ["Si", 0.0, 0.0, 0.2208], ["Si", 0.1667, 0.3333, 0.2208], ["Si", 0.3333, 0.6667, 0.2208], ["Si", 0.3333, 0.1667, 0.2208], ["Si", 0.5, 0.5, 0.2208], ["Si", 0.6667, 0.8333, 0.2208], ["Si", 0.5, 1.0, 0.2208], ["Si", 0.6667, 0.3333, 0.2208], ["Si", 0.8333, 0.6667, 0.2208], ["Si", 0.8333, 0.1667, 0.2208], ["C", 0.1667, 0.6667, 0.2347], ["C", 0.3333, 0.0, 0.2347], ["C", 0.1667, 0.1667, 0.2347], ["C", 0.3333, 0.5, 0.2347], ["C", 0.5, 0.8333, 0.2347], ["C", 0.5, 0.3333, 0.2347], ["C", 0.6667, 0.6667, 0.2347], ["C", 0.8333, 0.0, 0.2347], ["C", 0.6667, 0.1667, 0.2347], ["C", 0.8333, 0.5, 0.2347], ["C", 0.0, 0.8333, 0.2347], ["C", 0.0, 0.3333, 0.2347], ["H", 0.1667, 0.6667, 0.2581], ["H", 0.3333, 0.0, 0.2581], ["H", 0.1667, 0.1667, 0.2581], ["H", 0.3333, 0.5, 0.2581], ["H", 0.5, 0.8333, 0.2581], ["H", 0.5, 0.3333, 0.2581], ["H", 0.6667, 0.6667, 0.2581], ["H", 0.8333, 0.0, 0.2581], ["H", 0.6667, 0.1667, 0.2581], ["H", 0.8333, 0.5, 0.2581], ["H", 0.0, 0.8333, 0.2581], ["H", 0.0, 0.3333, 0.2581], ["Mg", 0.3825, 0.7461, 0.885], ["Ga", 0.9456, 0.8367, 0.6647], ["N", 0.2524, 0.6206, 0.8504], ["Mg", 0.0599, 0.6714, 0.7172], ["O", 0.1214, 0.4869, 0.9113], ["O", 0.5094, 0.9997, 0.6381], ["Ga", 0.8344, 0.4957, 0.6613], ["Ga", 0.7752, 0.0088, 0.7131], ["O", 0.2875, 0.4514, 0.7431], ["O", 0.5092, 0.4981, 0.9625], ["O", 0.1343, 0.0424, 0.7424], ["O", 0.3928, 0.9888, 0.7468], ["O", 0.6884, 0.9882, 0.7977], ["Mg", 0.1142, 0.3023, 0.7175], ["Ga", 0.7924, 0.6523, 0.8969], ["O", 0.9871, 0.4862, 0.9637], ["Ga", 0.9497, 0.7196, 0.7833], ["Ga", 0.8503, 0.9921, 0.8158], ["O", 0.6575, 0.3167, 0.9636], ["O", 0.0475, 0.1074, 0.9116], ["O", 0.5254, 0.172, 0.9196], ["Ga", 0.1357, 0.8413, 0.884], ["Ga", 0.3559, 0.8161, 0.7624], ["O", 0.3767, 0.0627, 0.6904], ["N", 0.1737, 0.8421, 0.9603], ["O", 0.5069, 0.6726, 0.6897], ["N", 0.4658, 0.3062, 0.7851], ["O", 0.7938, 0.5467, 0.8028], ["O", 0.8276, 0.1712, 0.9667], ["Mg", 0.4711, 0.4522, 0.8841], ["O", 0.5345, 0.8212, 0.85], ["N", 0.8019, 0.152, 0.9134], ["Mg", 0.2791, 0.0482, 0.774], ["N", 0.0897, 0.8498, 0.6909], ["Ga", 0.8563, 0.0101, 0.9225], ["O", 0.2711, 0.4482, 0.7979], ["Ga", 0.7404, 0.5598, 0.7286], ["O", 0.0753, 0.755, 0.8462], ["O", 0.6173, 0.1085, 0.8582], ["O", 0.4975, 0.4983, 0.6365], ["Ga", 0.9481, 0.8878, 0.7315], ["O", 0.7969, 0.915, 0.7477], ["Ga", 0.2867, 0.504, 0.9366], ["O", 0.0084, 0.5102, 0.6374], ["Ga", 0.1837, 0.7048, 0.8217], ["O", 0.9322, 0.3499, 0.8575], ["O", 0.1462, 0.8403, 0.7928], ["Mg", 0.9832, 0.3232, 0.9401], ["Ga", 0.5174, 0.3388, 0.938], ["O", 0.3713, 0.7772, 0.8011], ["Mg", 0.5048, 0.2461, 0.6684], ["O", 0.91, 0.1971, 0.6984], ["O", 0.3412, 0.1807, 0.6376], ["N", 0.7538, 0.8168, 0.9098], ["Ga", 0.7284, 0.6607, 0.823], ["O", 0.9801, 0.3286, 0.7503], ["Mg", 0.8907, 0.4293, 0.8227], ["Ga", 0.4128, 0.2068, 0.8223], ["Ga", 0.1576, 0.2701, 0.8196], ["Ga", 0.6278, 0.7597, 0.7632], ["O", 0.4848, 0.7733, 0.7435], ["O", 0.9905, 0.9872, 0.6374], ["Ga", 0.6912, 0.8208, 0.8708], ["N", 0.1675, 0.3416, 0.9603], ["N", 0.1567, 0.3329, 0.6386], ["Ga", 0.9924, 0.82, 0.946], ["Ga", 0.3467, 0.6247, 0.7156], ["O", 0.6574, 0.8277, 0.964], ["Ga", 0.3485, 0.9793, 0.9397], ["Ga", 0.6619, 0.3641, 0.7802], ["Ga", 0.29, 0.3022, 0.6596], ["O", 0.8327, 0.6761, 0.9645], ["O", 0.635, 0.4868, 0.9119], ["Ga", 0.8201, 0.1769, 0.776], ["O", 0.338, 0.7796, 0.6877], ["Ga", 0.5004, 0.807, 0.6633], ["O", 0.31, 0.6594, 0.9622], ["Ga", 0.0883, 0.9254, 0.8274], ["Ga", 0.6739, 0.1605, 0.9423], ["Ga", 0.8037, 0.1685, 0.8727], ["Ga", 0.5279, 0.0562, 0.7162], ["Ga", 0.1295, 0.4451, 0.8708], ["O", 0.1552, 0.1781, 0.6884], ["N", 0.3311, 0.9138, 0.8979], ["O", 0.8748, 0.9175, 0.6943], ["N", 0.6855, 0.3289, 0.6406], ["Ga", 0.1441, 0.4827, 0.7693], ["N", 0.2083, 0.3267, 0.8584], ["O", 0.4486, 0.2502, 0.8608], ["O", 0.194, 0.4815, 0.693], ["N", 0.8939, 0.8424, 0.8095], ["Ga", 0.5628, 0.5531, 0.6745], ["O", 0.3463, 0.1625, 0.963], ["Ga", 0.4207, 0.4468, 0.7707], ["O", 0.7279, 0.3906, 0.7421], ["O", 0.9982, 0.991, 0.9626], ["Mg", 0.1065, 0.6398, 0.9371], ["O", 0.7377, 0.58, 0.6878], ["O", 0.6485, 0.8247, 0.6379], ["O", 0.6195, 0.9776, 0.6883], ["O", 0.5945, 0.5787, 0.7481], ["O", 0.2065, 0.1213, 0.8107], ["O", 0.1442, 0.0044, 0.8654], ["O", 0.9732, 0.1783, 0.8011], ["O", 0.1767, 0.8379, 0.635], ["Ga", 0.8329, 0.3141, 0.7183], ["O", 0.8561, 0.6707, 0.6385], ["Mg", 0.9817, 0.1406, 0.6624], ["Ga", 0.1676, 0.5042, 0.6549], ["O", 0.5081, 0.0057, 0.9634], ["Ga", 0.2587, 0.8777, 0.6706], ["N", 0.6743, 0.6361, 0.8613], ["O", 0.2024, 0.6517, 0.7436], ["O", 0.5622, 0.654, 0.8006], ["O", 0.4382, 0.3663, 0.6866], ["O", 0.6541, 0.2275, 0.6937], ["Ga", 0.5489, 0.9833, 0.8248], ["Ga", 0.2033, 0.0495, 0.7048], ["Ga", 0.4056, 0.6446, 0.8247], ["O", 0.7497, 0.2738, 0.798], ["Mg", 0.1835, 0.1775, 0.9442], ["O", 0.4197, 0.0415, 0.8128], ["N", 0.9194, 0.7073, 0.7432], ["O", 0.7119, 0.1181, 0.7397], ["O", 0.8337, 0.1543, 0.637], ["N", 0.9865, 0.724, 0.9099], ["N", 0.4332, 0.61, 0.909], ["Ga", 0.4691, 0.1077, 0.8812], ["O", 0.8284, 0.0125, 0.8559], ["O", 0.9271, 0.4887, 0.6957], ["Ga", 0.5915, 0.6865, 0.9352], ["Ga", 0.6832, 0.1492, 0.6579], ["Ga", 0.1894, 0.18, 0.8832], ["O", 0.0587, 0.5461, 0.7976], ["O", 0.339, 0.2817, 0.9124], ["O", 0.3322, 0.6646, 0.6363]]}, "structure_after_r2scan": {"lattice_angstrom": [[9.228, 5.328, 0.0], [-9.228, 5.328, 0.0], [0.0, 0.0, 45.604]], "sites_fractional": [["Si", 0.0012, 0.5021, 0.6005], ["Si", 0.1712, 0.8352, 0.6002], ["Si", 0.9994, 0.9971, 0.6011], ["Si", 0.1656, 0.3331, 0.6009], ["Si", 0.3343, 0.6665, 0.6], ["Si", 0.3352, 0.1692, 0.6015], ["Si", 0.502, 0.5013, 0.6009], ["Si", 0.6638, 0.832, 0.6025], ["Si", 0.5009, 0.9997, 0.6013], ["Si", 0.67, 0.3336, 0.6025], ["Si", 0.8381, 0.669, 0.6013], ["Si", 0.834, 0.1647, 0.6007], ["C", 0.1678, 0.6666, 0.5867], ["C", 0.3367, 0.0032, 0.5875], ["C", 0.1664, 0.1657, 0.5879], ["C", 0.3342, 0.4996, 0.587], ["C", 0.4999, 0.8336, 0.5873], ["C", 0.503, 0.3344, 0.5878], ["C", 0.67, 0.6685, 0.5883], ["C", 0.8329, 0.9978, 0.5877], ["C", 0.6676, 0.1663, 0.5878], ["C", 0.8343, 0.5011, 0.5879], ["C", 0.0025, 0.8337, 0.5872], ["C", 0.9992, 0.3337, 0.5874], ["Si", 0.1667, 0.6664, 0.5455], ["Si", 0.3343, 0.0009, 0.5459], ["Si", 0.1666, 0.1664, 0.5461], ["Si", 0.3334, 0.4997, 0.5457], ["Si", 0.5, 0.8335, 0.5458], ["Si", 0.5007, 0.3333, 0.5462], ["Si", 0.6675, 0.6672, 0.5462], ["Si", 0.8329, 0.9992, 0.546], ["Si", 0.6665, 0.1665, 0.546], ["Si", 0.8331, 0.5001, 0.546], ["Si", 0.0001, 0.8333, 0.5457], ["Si", 0.9998, 0.3334, 0.5458], ["C", 0.1667, 0.5, 0.532], ["C", 0.3333, 0.8333, 0.532], ["C", 0.1667, 1.0, 0.532], ["C", 0.3333, 0.3333, 0.532], ["C", 0.5, 0.6667, 0.532], ["C", 0.5, 0.1667, 0.532], ["C", 0.6667, 0.5, 0.532], ["C", 0.8333, 0.8333, 0.532], ["C", 0.6667, 1.0, 0.532], ["C", 0.8333, 0.3333, 0.532], ["C", 0.0, 0.6667, 0.532], ["C", 0.0, 0.1667, 0.532], ["Si", 0.1667, 0.5, 0.4905], ["Si", 0.3333, 0.8333, 0.4905], ["Si", 0.1667, 1.0, 0.4905], ["Si", 0.3333, 0.3333, 0.4905], ["Si", 0.5, 0.6667, 0.4905], ["Si", 0.5, 0.1667, 0.4905], ["Si", 0.6667, 0.5, 0.4905], ["Si", 0.8333, 0.8333, 0.4905], ["Si", 0.6667, 1.0, 0.4905], ["Si", 0.8333, 0.3333, 0.4905], ["Si", 0.0, 0.6667, 0.4905], ["Si", 0.0, 0.1667, 0.4905], ["C", 0.1667, 0.6667, 0.4767], ["C", 0.3333, 0.0, 0.4767], ["C", 0.1667, 0.1667, 0.4767], ["C", 0.3333, 0.5, 0.4767], ["C", 0.5, 0.8333, 0.4767], ["C", 0.5, 0.3333, 0.4767], ["C", 0.6667, 0.6667, 0.4767], ["C", 0.8333, 0.0, 0.4767], ["C", 0.6667, 0.1667, 0.4767], ["C", 0.8333, 0.5, 0.4767], ["C", 0.0, 0.8333, 0.4767], ["C", 0.0, 0.3333, 0.4767], ["Si", 0.1667, 0.6667, 0.4353], ["Si", 0.3333, 0.0, 0.4353], ["Si", 0.1667, 0.1667, 0.4353], ["Si", 0.3333, 0.5, 0.4353], ["Si", 0.5, 0.8333, 0.4353], ["Si", 0.5, 0.3333, 0.4353], ["Si", 0.6667, 0.6667, 0.4353], ["Si", 0.8333, 0.0, 0.4353], ["Si", 0.6667, 0.1667, 0.4353], ["Si", 0.8333, 0.5, 0.4353], ["Si", 0.0, 0.8333, 0.4353], ["Si", 0.0, 0.3333, 0.4353], ["C", 1.0, 0.5, 0.4216], ["C", 0.1667, 0.8333, 0.4216], ["C", 0.0, 0.0, 0.4216], ["C", 0.1667, 0.3333, 0.4216], ["C", 0.3333, 0.6667, 0.4216], ["C", 0.3333, 0.1667, 0.4216], ["C", 0.5, 0.5, 0.4216], ["C", 0.6667, 0.8333, 0.4216], ["C", 0.5, 1.0, 0.4216], ["C", 0.6667, 0.3333, 0.4216], ["C", 0.8333, 0.6667, 0.4216], ["C", 0.8333, 0.1667, 0.4216], ["Si", 1.0, 0.5, 0.3801], ["Si", 0.1667, 0.8333, 0.3801], ["Si", 0.0, 0.0, 0.3801], ["Si", 0.1667, 0.3333, 0.3801], ["Si", 0.3333, 0.6667, 0.3801], ["Si", 0.3333, 0.1667, 0.3801], ["Si", 0.5, 0.5, 0.3801], ["Si", 0.6667, 0.8333, 0.3801], ["Si", 0.5, 1.0, 0.3801], ["Si", 0.6667, 0.3333, 0.3801], ["Si", 0.8333, 0.6667, 0.3801], ["Si", 0.8333, 0.1667, 0.3801], ["C", 0.1667, 0.6667, 0.3662], ["C", 0.3333, 0.0, 0.3662], ["C", 0.1667, 0.1667, 0.3662], ["C", 0.3333, 0.5, 0.3662], ["C", 0.5, 0.8333, 0.3662], ["C", 0.5, 0.3333, 0.3662], ["C", 0.6667, 0.6667, 0.3662], ["C", 0.8333, 0.0, 0.3662], ["C", 0.6667, 0.1667, 0.3662], ["C", 0.8333, 0.5, 0.3662], ["C", 0.0, 0.8333, 0.3662], ["C", 0.0, 0.3333, 0.3662], ["H", 0.1667, 0.6667, 0.3428], ["H", 0.3333, 0.0, 0.3428], ["H", 0.1667, 0.1667, 0.3428], ["H", 0.3333, 0.5, 0.3428], ["H", 0.5, 0.8333, 0.3428], ["H", 0.5, 0.3333, 0.3428], ["H", 0.6667, 0.6667, 0.3428], ["H", 0.8333, 0.0, 0.3428], ["H", 0.6667, 0.1667, 0.3428], ["H", 0.8333, 0.5, 0.3428], ["H", 0.0, 0.8333, 0.3428], ["H", 0.0, 0.3333, 0.3428], ["Si", 0.9952, 0.4971, 0.9995], ["Si", 0.1678, 0.8341, 0.9991], ["Si", 0.9961, 0.9974, 0.9998], ["Si", 0.167, 0.3376, 0.9978], ["Si", 0.327, 0.6648, 0.9984], ["Si", 0.335, 0.1649, 0.9999], ["Si", 0.5003, 0.4999, 0.9993], ["Si", 0.6624, 0.8303, 0.9997], ["Si", 0.5011, 0.9991, 0.0005], ["Si", 0.6659, 0.332, 0.0002], ["Si", 0.8305, 0.6662, 0.0002], ["Si", 0.8326, 0.167, 0.0021], ["C", 0.163, 0.6657, 0.0132], ["C", 0.3342, 0.9993, 0.0135], ["C", 0.166, 0.1665, 0.012], ["C", 0.3339, 0.5015, 0.0127], ["C", 0.4961, 0.831, 0.0131], ["C", 0.499, 0.3328, 0.0132], ["C", 0.6644, 0.6655, 0.0138], ["C", 0.8309, 0.9977, 0.0136], ["C", 0.6649, 0.1659, 0.0145], ["C", 0.8304, 0.499, 0.0135], ["C", 0.0001, 0.8334, 0.0135], ["C", 0.0004, 0.3337, 0.0141], ["Si", 0.1659, 0.6664, 0.0547], ["Si", 0.3333, 0.9995, 0.0551], ["Si", 0.1664, 0.1668, 0.0544], ["Si", 0.3334, 0.5005, 0.0545], ["Si", 0.4988, 0.8324, 0.0548], ["Si", 0.4998, 0.3334, 0.055], ["Si", 0.6658, 0.6662, 0.0551], ["Si", 0.833, 0.9992, 0.0551], ["Si", 0.6661, 0.1666, 0.0555], ["Si", 0.8328, 0.4997, 0.055], ["Si", 0.0002, 0.8332, 0.055], ["Si", 0.0008, 0.3339, 0.0551], ["C", 0.1667, 0.5, 0.0689], ["C", 0.3333, 0.8333, 0.0689], ["C", 0.1667, 1.0, 0.0689], ["C", 0.3333, 0.3333, 0.0689], ["C", 0.5, 0.6667, 0.0689], ["C", 0.5, 0.1667, 0.0689], ["C", 0.6667, 0.5, 0.0689], ["C", 0.8333, 0.8333, 0.0689], ["C", 0.6667, 1.0, 0.0689], ["C", 0.8333, 0.3333, 0.0689], ["C", 0.0, 0.6667, 0.0689], ["C", 0.0, 0.1667, 0.0689], ["Si", 0.1667, 0.5, 0.1104], ["Si", 0.3333, 0.8333, 0.1104], ["Si", 0.1667, 1.0, 0.1104], ["Si", 0.3333, 0.3333, 0.1104], ["Si", 0.5, 0.6667, 0.1104], ["Si", 0.5, 0.1667, 0.1104], ["Si", 0.6667, 0.5, 0.1104], ["Si", 0.8333, 0.8333, 0.1104], ["Si", 0.6667, 1.0, 0.1104], ["Si", 0.8333, 0.3333, 0.1104], ["Si", 0.0, 0.6667, 0.1104], ["Si", 0.0, 0.1667, 0.1104], ["C", 0.1667, 0.6667, 0.1243], ["C", 0.3333, 0.0, 0.1243], ["C", 0.1667, 0.1667, 0.1243], ["C", 0.3333, 0.5, 0.1243], ["C", 0.5, 0.8333, 0.1243], ["C", 0.5, 0.3333, 0.1243], ["C", 0.6667, 0.6667, 0.1243], ["C", 0.8333, 0.0, 0.1243], ["C", 0.6667, 0.1667, 0.1243], ["C", 0.8333, 0.5, 0.1243], ["C", 0.0, 0.8333, 0.1243], ["C", 0.0, 0.3333, 0.1243], ["Si", 0.1667, 0.6667, 0.1656], ["Si", 0.3333, 0.0, 0.1656], ["Si", 0.1667, 0.1667, 0.1656], ["Si", 0.3333, 0.5, 0.1656], ["Si", 0.5, 0.8333, 0.1656], ["Si", 0.5, 0.3333, 0.1656], ["Si", 0.6667, 0.6667, 0.1656], ["Si", 0.8333, 0.0, 0.1656], ["Si", 0.6667, 0.1667, 0.1656], ["Si", 0.8333, 0.5, 0.1656], ["Si", 0.0, 0.8333, 0.1656], ["Si", 0.0, 0.3333, 0.1656], ["C", 1.0, 0.5, 0.1793], ["C", 0.1667, 0.8333, 0.1793], ["C", 0.0, 0.0, 0.1793], ["C", 0.1667, 0.3333, 0.1793], ["C", 0.3333, 0.6667, 0.1793], ["C", 0.3333, 0.1667, 0.1793], ["C", 0.5, 0.5, 0.1793], ["C", 0.6667, 0.8333, 0.1793], ["C", 0.5, 1.0, 0.1793], ["C", 0.6667, 0.3333, 0.1793], ["C", 0.8333, 0.6667, 0.1793], ["C", 0.8333, 0.1667, 0.1793], ["Si", 1.0, 0.5, 0.2208], ["Si", 0.1667, 0.8333, 0.2208], ["Si", 0.0, 0.0, 0.2208], ["Si", 0.1667, 0.3333, 0.2208], ["Si", 0.3333, 0.6667, 0.2208], ["Si", 0.3333, 0.1667, 0.2208], ["Si", 0.5, 0.5, 0.2208], ["Si", 0.6667, 0.8333, 0.2208], ["Si", 0.5, 1.0, 0.2208], ["Si", 0.6667, 0.3333, 0.2208], ["Si", 0.8333, 0.6667, 0.2208], ["Si", 0.8333, 0.1667, 0.2208], ["C", 0.1667, 0.6667, 0.2347], ["C", 0.3333, 0.0, 0.2347], ["C", 0.1667, 0.1667, 0.2347], ["C", 0.3333, 0.5, 0.2347], ["C", 0.5, 0.8333, 0.2347], ["C", 0.5, 0.3333, 0.2347], ["C", 0.6667, 0.6667, 0.2347], ["C", 0.8333, 0.0, 0.2347], ["C", 0.6667, 0.1667, 0.2347], ["C", 0.8333, 0.5, 0.2347], ["C", 0.0, 0.8333, 0.2347], ["C", 0.0, 0.3333, 0.2347], ["H", 0.1667, 0.6667, 0.2581], ["H", 0.3333, 0.0, 0.2581], ["H", 0.1667, 0.1667, 0.2581], ["H", 0.3333, 0.5, 0.2581], ["H", 0.5, 0.8333, 0.2581], ["H", 0.5, 0.3333, 0.2581], ["H", 0.6667, 0.6667, 0.2581], ["H", 0.8333, 0.0, 0.2581], ["H", 0.6667, 0.1667, 0.2581], ["H", 0.8333, 0.5, 0.2581], ["H", 0.0, 0.8333, 0.2581], ["H", 0.0, 0.3333, 0.2581], ["Mg", 0.3795, 0.7481, 0.8855], ["Ga", 0.9435, 0.8374, 0.6642], ["N", 0.2504, 0.6228, 0.8507], ["Mg", 0.0541, 0.6708, 0.7171], ["O", 0.12, 0.4883, 0.9112], ["O", 0.5079, 0.9991, 0.6383], ["Ga", 0.8313, 0.4963, 0.6608], ["Ga", 0.7731, 0.0102, 0.7129], ["O", 0.2838, 0.4543, 0.7425], ["O", 0.5079, 0.497, 0.9626], ["O", 0.1301, 0.0406, 0.7422], ["O", 0.3913, 0.9912, 0.7471], ["O", 0.6835, 0.9905, 0.7977], ["Mg", 0.1108, 0.3068, 0.7169], ["Ga", 0.7911, 0.657, 0.8971], ["O", 0.9867, 0.4881, 0.9639], ["Ga", 0.9437, 0.7232, 0.783], ["Ga", 0.8453, 0.9935, 0.8154], ["O", 0.6569, 0.3178, 0.9638], ["O", 0.0486, 0.1067, 0.9114], ["O", 0.5269, 0.177, 0.9194], ["Ga", 0.134, 0.8449, 0.8841], ["Ga", 0.3512, 0.8173, 0.7625], ["O", 0.3724, 0.0634, 0.6907], ["N", 0.1722, 0.8428, 0.9605], ["O", 0.5023, 0.6727, 0.6895], ["N", 0.4627, 0.3109, 0.7857], ["O", 0.7896, 0.549, 0.8028], ["O", 0.8259, 0.1707, 0.9666], ["Mg", 0.4726, 0.457, 0.8848], ["O", 0.5315, 0.8262, 0.8504], ["N", 0.801, 0.1528, 0.9134], ["Mg", 0.2737, 0.0491, 0.7738], ["N", 0.0857, 0.85, 0.691], ["Ga", 0.8584, 0.013, 0.9233], ["O", 0.2657, 0.4486, 0.7973], ["Ga", 0.7346, 0.56, 0.7282], ["O", 0.0739, 0.7577, 0.8462], ["O", 0.6154, 0.1132, 0.8582], ["O", 0.4937, 0.4971, 0.6365], ["Ga", 0.9437, 0.8872, 0.7308], ["O", 0.7928, 0.9146, 0.7476], ["Ga", 0.2857, 0.5047, 0.9368], ["O", 0.0057, 0.5095, 0.6374], ["Ga", 0.1787, 0.704, 0.8218], ["O", 0.9278, 0.3533, 0.8575], ["O", 0.1401, 0.842, 0.7925], ["Mg", 0.9819, 0.3258, 0.9405], ["Ga", 0.5187, 0.342, 0.9382], ["O", 0.3653, 0.7789, 0.8012], ["Mg", 0.5024, 0.2473, 0.6684], ["O", 0.9075, 0.1983, 0.6984], ["O", 0.3388, 0.1797, 0.6377], ["N", 0.7531, 0.8202, 0.9098], ["Ga", 0.723, 0.6622, 0.8229], ["O", 0.9752, 0.3318, 0.7502], ["Mg", 0.8849, 0.4298, 0.8225], ["Ga", 0.4062, 0.2078, 0.8223], ["Ga", 0.1521, 0.2718, 0.819], ["Ga", 0.6231, 0.7604, 0.763], ["O", 0.4795, 0.7735, 0.7437], ["O", 0.9904, 0.9888, 0.6374], ["Ga", 0.6893, 0.8251, 0.8709], ["N", 0.1659, 0.3418, 0.9604], ["N", 0.1549, 0.3332, 0.6387], ["Ga", 0.992, 0.8205, 0.9463], ["Ga", 0.3427, 0.6281, 0.7151], ["O", 0.657, 0.8282, 0.9642], ["Ga", 0.3464, 0.9821, 0.9403], ["Ga", 0.6574, 0.3669, 0.78], ["Ga", 0.2882, 0.302, 0.6592], ["O", 0.8324, 0.6772, 0.9646], ["O", 0.6359, 0.4901, 0.9121], ["Ga", 0.8146, 0.1786, 0.7758], ["O", 0.3386, 0.7846, 0.6882], ["Ga", 0.4992, 0.8089, 0.663], ["O", 0.3083, 0.6593, 0.9624], ["Ga", 0.0841, 0.9264, 0.8273], ["Ga", 0.6727, 0.1618, 0.9424], ["Ga", 0.8016, 0.171, 0.8728], ["Ga", 0.5237, 0.0541, 0.7159], ["Ga", 0.1255, 0.4468, 0.8707], ["O", 0.1528, 0.1805, 0.6884], ["N", 0.3287, 0.9181, 0.8984], ["O", 0.8723, 0.9184, 0.694], ["N", 0.683, 0.3288, 0.6407], ["Ga", 0.1394, 0.4845, 0.7691], ["N", 0.2002, 0.3259, 0.858], ["O", 0.4441, 0.2521, 0.8609], ["O", 0.1882, 0.4859, 0.6929], ["N", 0.8892, 0.8438, 0.8097], ["Ga", 0.559, 0.5541, 0.6742], ["O", 0.3446, 0.162, 0.9629], ["Ga", 0.4138, 0.4462, 0.7703], ["O", 0.7224, 0.3915, 0.7419], ["O", 0.995, 0.9915, 0.9625], ["Mg", 0.1081, 0.642, 0.9376], ["O", 0.7328, 0.5804, 0.6876], ["O", 0.6475, 0.8243, 0.6381], ["O", 0.6171, 0.9772, 0.6885], ["O", 0.5908, 0.5796, 0.7485], ["O", 0.201, 0.1227, 0.8103], ["O", 0.1435, 0.0075, 0.865], ["O", 0.9672, 0.1792, 0.8006], ["O", 0.1741, 0.8375, 0.6353], ["Ga", 0.828, 0.3147, 0.718], ["O", 0.8545, 0.6706, 0.6384], ["Mg", 0.9798, 0.1418, 0.6621], ["Ga", 0.1654, 0.5042, 0.6544], ["O", 0.5067, 0.007, 0.9634], ["Ga", 0.2553, 0.878, 0.6708], ["N", 0.6722, 0.6406, 0.8614], ["O", 0.1974, 0.6539, 0.7438], ["O", 0.5597, 0.6599, 0.8008], ["O", 0.4353, 0.3676, 0.6867], ["O", 0.6495, 0.2263, 0.6936], ["Ga", 0.5462, 0.9882, 0.825], ["Ga", 0.1988, 0.0504, 0.7045], ["Ga", 0.4046, 0.6517, 0.8251], ["O", 0.7438, 0.275, 0.7978], ["Mg", 0.1833, 0.1788, 0.9441], ["O", 0.4138, 0.0423, 0.8135], ["N", 0.9132, 0.7071, 0.7431], ["O", 0.7085, 0.1185, 0.7397], ["O", 0.8319, 0.1552, 0.6372], ["N", 0.9851, 0.7274, 0.9099], ["N", 0.4325, 0.6123, 0.9094], ["Ga", 0.4666, 0.1106, 0.8815], ["O", 0.8248, 0.0152, 0.8555], ["O", 0.921, 0.4895, 0.6957], ["Ga", 0.591, 0.6889, 0.9354], ["Ga", 0.6809, 0.151, 0.6575], ["Ga", 0.1896, 0.1837, 0.883], ["O", 0.0548, 0.5454, 0.798], ["O", 0.3384, 0.2857, 0.9123], ["O", 0.3305, 0.6654, 0.6366]]}, "definitions": "The barrier for holes is the channel's valence edge less the insulator's, and that for electrons is the insulator's conduction edge less the channel's. By our own rule, the glass's valence edge passes over one filled level for every 20 anions, which in oxides usually puts it 0.2 to 0.7 eV under the highest, and with nitrogen can put it further. Its conduction edge passes over up to as many empty levels that are spread over fewer than ten atoms.", "run_times": ["r²SCAN and HSE06 on the channel's crystal (8 atoms): 8 s on 16 vCPUs (Intel Xeon).", "melt, quench and vibrations of the glass with PET-MAD, 6 runs (125 atoms): 1,481 to 2,695 s each on 4 vCPUs (AMD EPYC, Intel Xeon).", "r²SCAN relaxation of the glass in the DFT code, 6 runs (125 atoms): 164 to 1,038 s each on 16 vCPUs (AMD EPYC, Intel Xeon).", "levels of the glass in the DFT code, once with HSE06 and twice with dielectric-dependent PBE0, 6 runs (125 atoms): 477 to 850 s each on 16 vCPUs (AMD EPYC, Intel Xeon).", "melt and quench of the insulator on the channel with PET-MAD, 10 runs (304 atoms): 759 to 2,053 s each on 16 vCPUs (AMD EPYC, Intel Xeon).", "r²SCAN relaxation of the stack in the DFT code, 10 runs (400 atoms): 301 to 910 s each on 16 vCPUs (AMD EPYC, Intel Xeon)."]}